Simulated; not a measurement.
{"formula": "WMoS4", "space_group": "P-6m2", "property": "a calculation that gave no result", "of": {"calculation": "the study of a defect in HSE06", "settings": {"put": "Re", "on": "Mo"}}, "method": {"name": "the study of a defect in HSE06, for the crystal as relaxed in r²SCAN+rVV10", "program": "VASP 6.6.1"}, "caution": "The crystal's structure or ground state is in some doubt; see the notes after the results.", "structure": {"cell": {"a": 3.171, "c": 12.464}, "sites": [["W", "1a", 0, 0, 0], ["Mo", "1d", "1/3", "2/3", 0.5], ["S", "2g", 0, 0, 0.3751], ["S", "2h", "1/3", "2/3", 0.1253]], "relaxed_in": "r²SCAN+rVV10", "starting_structure": "a calculated one from the Alexandria database"}, "ground_state": {"method": "r²SCAN+rVV10", "program": "our DFT code", "energy_above_hull_meV_per_atom": 0, "magnetic_order": "none"}, "notes_on_the_results": {"notes": ["Not enough of the hybrid's runs finished soundly to give an energy.", "The remaining notes are on the crystal's structure and ground state.", "The crystal's relaxation began in space group P3m1 with 6 atoms in the primitive cell, and ended within 0.03 Å of the higher symmetry of space group P-6m2.", "At its size, the gap in r²SCAN+rVV10 is typically 20 to 40% too narrow, by our tests, and can be under half the real one."]}, "run_times": {"this_calculation": ["Our DFT code, r²SCAN single point, 2 runs (6 atoms): 5 s (98 k-points) and 8 s (432 k-points) on 4 vCPUs (AMD EPYC).", "Our DFT code, r²SCAN single point with band energies, 3 runs (6 atoms, 225 k-points): from 5 s (bands at 17 k-points) to 13 s (bands at 179 k-points) on 4 vCPUs (AMD EPYC), summing to 24 s.", "Our DFT code, HSE06 single point with band energies (6 atoms, 225 k-points, bands at 1 k-point): 37 s on 16 vCPUs (AMD EPYC).", "Our DFT code, HSE06 single point (6 atoms, 225 k-points): 27 s on 16 vCPUs (AMD EPYC).", "Our DFT code, r²SCAN DFPT Γ-point phonons, permittivity and Born charges with their ground state (6 atoms, 225 k-points, 4,704-point non-uniform k-mesh for the field's response in a reduced basis): 7.6 min on 16 vCPUs (AMD EPYC).", "pydefect, finite-size charge corrections, 15 runs: 2 to 5 s each on 4 vCPUs (AMD EPYC), summing to 45 s."]}}